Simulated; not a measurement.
{"formula": "CrRh3Se4", "space_group": "P-43m", "property": "magnetocrystalline anisotropy and orbital moments", "method": {"name": "r²SCAN with spin–orbit coupling, in the projected form, by second variation, summed by tetrahedra", "program": "dft", "known_error": "On 20 ferromagnetic metals in our tests, given their measured structures and orders, it had the measured easy direction for 16 and the anisotropy constant within a factor of two for 10, but another order can reverse its sign. r²SCAN has no unique form for spins that can tilt. On 60 random magnets with small cells, in the DFT code but with smearing, older PAW data and coarser k-meshes, the spin–orbit part in its multicollinear form, which we trust less, differed from the projected form's by a median of 21%, and had the other sign for 6. In the projected form, second variation came within 10% of self-consistent runs for 56 of the 58 of those that had both."}, "notes": ["The anisotropy is for 0 K, and includes the dipolar energy. We haven't tested the orbital moments against measurements.", "The remaining notes are on the crystal's structure and ground state.", "Without a U, r²SCAN can turn an insulating sulfide or selenide with moments into a metal, as r²SCAN did GaV₄S₈ in our tests, though most such metals had no gap in HSE06 either.", "r²SCAN can give a metal moments that are too large, or that the real one lacks, and can choose the wrong order."], "caution": "The crystal's structure or ground state is in some doubt; see the notes after the results.", "structure": {"cell": {"a": 5.592}, "sites": [["Cr", "1a", 0, 0, 0], ["Rh", "3d", 0.5, 0, 0], ["Se", "4e", 0.2457, 0.2457, 0.2457]], "relaxed_in": "r²SCAN", "starting_structure": "a calculated one from the Alexandria database"}, "values": {"anisotropy_constant_MJ_per_m3": -0.0077, "anisotropy_energy_meV_per_magnetic_atom": -0.0084, "easy_plane_at_right_angles_to": "c", "direction_is_clear_of_the_k_point_error": false, "orbital_moments_μB": {"spins along c": {"Cr": 0.012, "Rh": 0.005, "Se": 0.003}, "spins along a": {"Cr": 0.01, "Rh": 0.008, "Se": 0.003}}}, "ground_state": {"method": "r²SCAN", "program": "dft", "energy_above_hull_meV_per_atom": 199, "magnetic_order": "antiferromagnetic", "kind_of_order_is_decided_in_this_method": false}, "notes_on_the_results": {"notes": ["In the calculated order, spins are opposed in 1/3 of the Cr–Cr pairs at 5.59 Å and in 2/3 at 7.91 Å. The real crystal's pattern can be another.", "Spin–orbit coupling is added to the collinear state by second variation. In r²SCAN the spin moments within atomic spheres are Cr ±1.72; Rh ±0.09 and 0.00; Se ±0.06 μB.", "The spins come out lying in the plane at right angles to c. Along c they cost 0.0084 meV per magnetic atom more, so K = −0.0077 MJ/m³, to within about 0.0094 from the k-points and how they are summed. K is too near its error, so which direction is easier isn't settled. The order has less symmetry than the crystal, and this is for the domain whose spins are reversed by the shortest step along c and kept by that along a.", "In meV per magnetic atom, the energy along a less that along c is made of −0.0269 from spin–orbit coupling in second variation with smearing, +0.0205 from removing the smearing and −0.0020 from the dipolar fields between the atoms (without a sample's shape). Half the change in each element's spin–orbit energy is Cr −0.0602, Rh +0.0050, Se +0.0180. That splits what two elements cause together equally between them, and would add up to the first part if second order were exact. Here the shares add up to −0.0372, which is far from it, so they are at best a rough guide to which element causes the anisotropy.", "Orbital moments are means over a site's atoms, projected on orthogonalised (Löwdin) atomic orbitals, in second variation, and positive where parallel to the atom's spin.", "The dipolar part is summed over the spin density of the run without spin–orbit coupling. It leaves out each atom's field on itself, taking an atom to be all the points that lie nearest to it. With touching spheres as the atoms, it would be −0.0021 meV per magnetic atom, in place of −0.0020.", "In its projected form, r²SCAN sees the spin density only along the direction that is being tested, so a tilt of the spins away from that direction has no exchange field.", "The finest k-mesh has 1,024 points. The directions' energies are summed on it by tetrahedra, which have no smearing but converge more slowly with the k-mesh. The density, the spin and orbital moments and the elements' shares have a Gaussian smearing of 0.1 eV. The PAW data and the cutoff, of 528 eV, are the defaults of the DFT code.", "The remaining notes are on the crystal's structure and ground state.", "The magnetic order is undecided, since the lowest states are too close to rank with confidence."]}, "run_times": {"this_property": ["r²SCAN single point (16 atoms, 128 k-points, spin-polarised): 41 s on 8 vCPUs (Intel Xeon).", "NumPy and SciPy, dipolar sum over the spin density: 9 s on 8 vCPUs (Intel Xeon).", "r²SCAN single point with force-theorem magnetic anisotropy, continued from the converged state, 2 runs (16 atoms, 128 k-points, spin-polarised): 84 s and 4.9 min (1,024-point k-mesh for the non-self-consistent bands) on 8 vCPUs (Intel Xeon).", "Together these used 57 vCPU-minutes."]}}